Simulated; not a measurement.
{"formula": "Tl2ReOCl5", "space_group": "I4mm", "property": "spin–orbit splittings at the band edges", "method": {"name": "r²SCAN with spin–orbit coupling", "program": "dft", "known_error": "In our tests on 11 semiconductors with no atom heavier than tellurium, r²SCAN's split-off energies were typically 5% under the measured ones (in Carrier and Wei, arXiv:cond-mat/0403409), while its gaps are usually too narrow, and its spin splittings have had only one test against measurement (Sakano et al., arXiv:1205.3005)."}, "notes": ["The bands, and so the gap, were made self-consistent with spin–orbit coupling, with no atom moved.", "Coordinates of k are in the reciprocal axes of the conventional cell."], "caution": "The crystal's structure or ground state is in some doubt; see the notes after the results.", "structure": {"cell": {"a": 7.042, "c": 8.934}, "sites": [["Tl", "4b", 0, 0.5, 0], ["Re", "2a", 0, 0, 0.2284], ["O", "2a", 0, 0, 0.0406], ["Cl", "2a", 0, 0, 0.5014], ["Cl", "8c", 0.2383, 0.2383, 0.2527]], "relaxed_in": "r²SCAN+rVV10", "starting_structure": "a calculated one from the Alexandria database"}, "values": {"r²SCAN_gap_without_the_coupling_eV": 0.88, "r²SCAN_gap_with_the_coupling_eV": 0.79, "valence_top_at": "near k = (0.04, 0.04, 1)", "conduction_bottom_at": "Γ", "valence_spin_splitting_meV": 0, "valence_spin_splitting_coefficient_α_eV_Å": "under 0.05", "conduction_spin_splitting_meV": 0, "conduction_spin_splitting_coefficient_α_eV_Å": "under 0.05"}, "ground_state": {"method": "r²SCAN+rVV10", "program": "dft", "energy_above_hull_meV_per_atom": 68, "magnetic_order": "none"}, "notes_on_the_results": {"notes": ["Without the coupling, neither edge is a threefold level that lies clear of the other bands, so no split-off energy is given.", "Spins at the valence edge: the band's two branches lie within 1 meV of each other. Near the zone-boundary point k = (0, 0, 1) they have no splitting that is linear in k, or one with a coefficient under 0.05 eV Å.", "Spins at the conduction edge: the band's two branches lie within 1 meV of each other. Near Γ they have no splitting that is linear in k, or one with a coefficient under 0.05 eV Å.", "The remaining notes are on the crystal's structure and ground state.", "At its size, the gap in r²SCAN+rVV10 is typically 20 to 40% too narrow, by our tests, and can be under half the real one."]}, "run_times": {"this_property": ["r²SCAN single point, 2 runs (9 atoms): 12 s (75 k-points) and 19 s (192 k-points) on 4 vCPUs (Intel Xeon).", "r²SCAN single point with band energies, 2 runs (9 atoms, 5×5×5 k-mesh): 17 s (bands at 10 k-points) and 30 s (bands at 59 k-points) on 4 vCPUs (Intel Xeon).", "r²SCAN+SOC single point with band energies (9 atoms, 75 k-points, with a search for the band edges over many further k-points): 39 s on 16 vCPUs (Intel Xeon).", "Together these used 16 vCPU-minutes."]}}